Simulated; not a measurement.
{"formula": "BaY2Si3O10", "space_group": "P2_1/m", "property": "electric field gradients and quadrupole couplings", "method": {"name": "r²SCAN", "program": "dft", "known_error": "In our tests on 74 crystals, 83 quadrupole couplings of various elements lay typically 10% from the measured ones, and within 25% four times in five, though small ones can be far off."}, "notes": ["The gradients are for atoms at rest. Vzz is the tensor's principal value of largest size. A coupling is the size of eQVzz/h, for the isotope's tabulated quadrupole moment Q (Stone, IAEA, INDC(NDS)-0833, 2021). A site's number counts its element's sites in the structure's order.", "The remaining notes are on the crystal's structure and ground state.", "The gap in r²SCAN is typically 20 to 30% too narrow, by our tests."], "structure": {"cell": {"a": 5.415, "b": 12.197, "c": 6.867, "beta": 106.5}, "sites": [["Ba", "2e", 0.2381, 0.25, 0.4828], ["Y", "4f", 0.1581, 0.5989, 0.1843], ["Si", "2e", 0.4179, 0.25, 0.012], ["Si", "4f", 0.3044, 0.5615, 0.7134], ["O", "2e", 0.1249, 0.25, 0.8658], ["O", "2e", 0.628, 0.25, 0.8859], ["O", "4f", 0.1033, 0.5506, 0.8514], ["O", "4f", 0.1635, 0.6228, 0.5033], ["O", "4f", 0.4326, 0.0547, 0.6901], ["O", "4f", 0.4523, 0.1427, 0.1614]], "relaxed_in": "r²SCAN", "starting_structure": "a measured one from the Crystallography Open Database"}, "values": {"sites": {"Ba": {"Vzz_1e21_V_per_m2": 9.57, "asymmetry": 0.21, "isotope": "137Ba", "quadrupole_coupling_size_MHz": 54.6, "highest_NQR_line_MHz": 27.5}, "Y": {"Vzz_1e21_V_per_m2": 5.93, "asymmetry": 0.65}, "Si1": {"Vzz_1e21_V_per_m2": 1.78, "asymmetry": 0.77}, "Si2": {"Vzz_1e21_V_per_m2": 3.34, "asymmetry": 0.68}, "O1": {"Vzz_1e21_V_per_m2": 4.49, "asymmetry": 0.16, "Vzz_axis": "towards a neighbouring Si", "isotope": "17O", "quadrupole_coupling_size_MHz": 2.78, "highest_NQR_line_MHz": 0.83}, "O2": {"Vzz_1e21_V_per_m2": 5.1, "asymmetry": 0.09, "Vzz_axis": "towards a neighbouring Si", "isotope": "17O", "quadrupole_coupling_size_MHz": 3.15, "highest_NQR_line_MHz": 0.945}, "O3": {"Vzz_1e21_V_per_m2": 4.38, "asymmetry": 0.07, "Vzz_axis": "towards a neighbouring Si", "isotope": "17O", "quadrupole_coupling_size_MHz": 2.71, "highest_NQR_line_MHz": 0.812}, "O4": {"Vzz_1e21_V_per_m2": 4.31, "asymmetry": 0.1, "Vzz_axis": "towards a neighbouring Si", "isotope": "17O", "quadrupole_coupling_size_MHz": 2.67, "highest_NQR_line_MHz": 0.8}, "O5": {"Vzz_1e21_V_per_m2": 4.52, "asymmetry": 0.35, "Vzz_axis": "towards a neighbouring Si", "isotope": "17O", "quadrupole_coupling_size_MHz": 2.8, "highest_NQR_line_MHz": 0.821}, "O6": {"Vzz_1e21_V_per_m2": 7.72, "asymmetry": 0.41, "Vzz_axis": "at 22° to its shortest bond (to Si)", "isotope": "17O", "quadrupole_coupling_size_MHz": 4.78, "highest_NQR_line_MHz": 1.39}}}, "ground_state": {"method": "r²SCAN", "program": "dft", "energy_above_hull_meV_per_atom": 0, "magnetic_order": "none"}, "notes_on_the_results": {"notes": ["By Löwdin's projections, O2's p orbital along the axis of Vzz holds 1.63 electrons, and the two across it 1.75 each on average; O5's p orbital along the axis of Vzz holds 1.63 electrons, and the two across it 1.75 each on average; O6's p orbital along the axis of Vzz holds 1.59 electrons, and the two across it 1.80 each on average. These counts move charge from anions to cations, so they compare only between sites with like neighbours, and to about 0.03 electron. They can explain a change of tens of percent in a gradient, but no smaller one."]}, "run_times": {"this_property": ["r²SCAN single point with electric field gradients (32 atoms, 105 k-points): 18 s on 16 vCPUs (Intel Xeon).", "r²SCAN single point (32 atoms, 105 k-points): 14 s on 16 vCPUs (AMD EPYC).", "Together these used 8.5 vCPU-minutes."]}}